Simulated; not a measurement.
{"formula": "Sc2SbTe", "space_group": "P6_3/mmc", "property": "shifts of the vibrations at Γ with pressure", "method": {"name": "harmonic modes at Γ, from force constants by displacements in r²SCAN+rVV10, in cells with 2% less and more volume, with the shape and atoms relaxed", "program": "The DFT code, with our own scripts for the modes and their slopes", "known_error": "In our only test on a metal, Sb, the slope was nearly twice the measured one, while in 14 insulators without moments, half of 62 measured slopes, all under 10 cm⁻¹ per GPa, were met within 0.4."}, "notes": ["A Grüneisen parameter is −d ln ν/d ln V, and a slope is that times the frequency over the bulk modulus, both at zero pressure and 0 K.", "In our tests, two codes' Grüneisen parameters differed by up to 0.15 for lines above 170 cm⁻¹, and mostly by up to 0.4 for those from 90 to 150, and none under 90 was compared. For a line near 90 cm⁻¹ that pressure softens fast, they were −5.9 and −4.4.", "In our tests on 20 non-magnetic metals in r²SCAN, 1.5 times the k-points along each axis changed the highest line's Grüneisen parameter by 3% or less in 18, and by 10 and 14% in the other two.", "The k-points can move a metal's low modes far: in our tests a denser mesh raised one by half in one metal, and made a large imaginary one real in another.", "The values leave out spin–orbit coupling."], "caution": "Some of these results are doubtful; see the notes after them.", "values": {"highest_mode_slope_cm-1_per_GPa": 5.4, "highest_mode_gruneisen_parameter": 1.65, "least_gruneisen_parameter_of_modes_from_50_cm-1": 1.2, "modes": [{"frequency_cm-1": 75, "symmetry": "E2u", "allowed_in": "neither Raman nor infrared", "gruneisen_parameter": 1.9, "slope_cm-1_per_GPa": 2.0, "kinetic_energy_and_motion": "Sb 71%, Sc 29%"}, {"frequency_cm-1": 79, "symmetry": "E2g", "allowed_in": "Raman", "gruneisen_parameter": 1.6, "slope_cm-1_per_GPa": 1.8, "kinetic_energy_and_motion": "Te 86%"}, {"frequency_cm-1": 100, "symmetry": "B1g", "allowed_in": "neither Raman nor infrared", "gruneisen_parameter": 1.2, "slope_cm-1_per_GPa": 1.8, "kinetic_energy_and_motion": "Te 87%"}, {"frequency_cm-1": 102, "symmetry": "B2u", "allowed_in": "neither Raman nor infrared", "gruneisen_parameter": 1.4, "slope_cm-1_per_GPa": 2.0, "kinetic_energy_and_motion": "Sb 78%, Sc 22%"}, {"frequency_cm-1": 119, "symmetry": "E1u", "allowed_in": "infrared", "gruneisen_parameter": 1.7, "slope_cm-1_per_GPa": 2.8, "kinetic_energy_and_motion": "Te 58%, Sb 39%"}, {"frequency_cm-1": 144, "symmetry": "A2u", "allowed_in": "infrared", "gruneisen_parameter": 1.5, "slope_cm-1_per_GPa": 3.0, "kinetic_energy_and_motion": "Te 57%, Sb 41%"}, {"frequency_cm-1": 178, "symmetry": "E1g", "allowed_in": "Raman", "gruneisen_parameter": 2.05, "slope_cm-1_per_GPa": 5.1, "kinetic_energy_and_motion": "Sc 100%; stretches Sc–Sb and Sc–Te"}, {"frequency_cm-1": 192, "symmetry": "E2g", "allowed_in": "Raman", "gruneisen_parameter": 1.98, "slope_cm-1_per_GPa": 5.3, "kinetic_energy_and_motion": "Sc 86%; stretches Sc–Te and Sc–Sb"}, {"frequency_cm-1": 214, "symmetry": "A2u", "allowed_in": "infrared", "gruneisen_parameter": 1.96, "slope_cm-1_per_GPa": 5.9, "kinetic_energy_and_motion": "Sc 71%, Sb 23%; stretches Sc–Sb and Sc–Te"}, {"frequency_cm-1": 216, "symmetry": "B1g", "allowed_in": "neither Raman nor infrared", "gruneisen_parameter": 1.97, "slope_cm-1_per_GPa": 6.0, "kinetic_energy_and_motion": "Sc 87%; stretches Sc–Te"}, {"frequency_cm-1": 224, "symmetry": "E2u", "allowed_in": "neither Raman nor infrared", "gruneisen_parameter": 1.65, "slope_cm-1_per_GPa": 5.2, "kinetic_energy_and_motion": "Sc 71%, Sb 29%; stretches Sc–Sb"}, {"frequency_cm-1": 228, "symmetry": "E1u", "allowed_in": "infrared", "gruneisen_parameter": 1.68, "slope_cm-1_per_GPa": 5.4, "kinetic_energy_and_motion": "Sc 70%, Sb 26%; stretches Sc–Sb"}, {"frequency_cm-1": 232, "symmetry": "B2u", "allowed_in": "neither Raman nor infrared", "gruneisen_parameter": 1.78, "slope_cm-1_per_GPa": 5.8, "kinetic_energy_and_motion": "Sc 78%, Sb 22%; stretches Sc–Sb"}, {"frequency_cm-1": 234, "symmetry": "A1g", "allowed_in": "Raman", "gruneisen_parameter": 1.65, "slope_cm-1_per_GPa": 5.4, "kinetic_energy_and_motion": "Sc 100%; stretches Sc–Te and Sc–Sb"}], "bulk_modulus_GPa": 71, "percent_change_of_axes_for_1_percent_of_volume": {"a": 0.36, "c": 0.28}}, "structure": {"cell": {"a": 4.134, "c": 13.643}, "sites": [["Sc", "4f", "1/3", "2/3", 0.6175], ["Sb", "2a", 0, 0, 0], ["Te", "2c", "1/3", "2/3", 0.25]], "relaxed_in": "r²SCAN+rVV10", "starting_structure": "a calculated one, made by putting other elements into a structure from the Materials Project or the Crystallography Open Database and relaxing it with the learned potential PET-OMat"}, "ground_state": {"method": "r²SCAN+rVV10", "program": "dft", "energy_above_hull_meV_per_atom": 0, "magnetic_order": "none"}, "notes_on_the_results": {"notes": ["If it's really a metal, free electrons largely hide the infrared lines.", "A separate calculation of its harmonic spectrum, by frozen waves, found no imaginary mode at its own wavevectors.", "The remaining notes are on the crystal's structure and ground state.", "Learned potentials relaxed some other structures of this formula and put them higher, and DFT didn't calculate them, so one may still be lower."]}, "run_times": {"this_property": ["r²SCAN+rVV10 relaxation in a fixed cell, 5 runs (8 atoms, 576 k-points): from 8 s to 11 s (both of those: 2 steps) on 16 vCPUs, summing to 48 s.", "r²SCAN+rVV10 finite-difference Γ-point phonons with their ground state, 3 runs (8 atoms, 576 k-points): 2.5 to 3.1 min each on 16 vCPUs, summing to 8.5 min.", "Together these used 2.5 vCPU-hours."]}}